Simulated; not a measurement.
{"material": "amorphous La₂O₃", "defect": "In in place of La", "method": "These results are calculated by density functional theory, in the hybrid HSE06 unless a key names another functional. The film is modelled by 6 periodic cells, with no surface, which were chosen from 9 for a low energy and a wide gap. First the learned potential PET-MAD-S 1.6 quenched them from the melt at about 400 K/ps, with springs to keep hot anions from pairing. r²SCAN then aged each by keeping whichever of over 100 local disturbances lowered it, and r²SCAN+rVV10 relaxed it to zero stress. Plain r²SCAN then relaxed its atoms once more. Each site is a random La atom of a cell. The film only relaxes about the defect, and isn't melted or annealed with it, so an impurity that was there during growth may be bonded otherwise. Our plane-wave PAW DFT code relaxed each charge at fixed volume and spin, first in r²SCAN (500 eV) from distorted starts and from the neighbouring charges' structures, and then in HSE06 (450 eV) from the best of those, at Γ. Spin–orbit coupling and zero-point motion are left out. Charged cells have Kumagai and Oba's correction, and vertical levels that of Gake et al., both in our own code, with the film's dielectric constants from perturbation theory in r²SCAN, at Γ in one to three of its cells.", "known_error": "In our tests, mostly on vacancies, H and main-group guests in oxides and nitrides, a site's thermodynamic level in HSE06 moved by 0.05 eV in VASP at the same structures (root mean square), by 0.2 in a cell four times as large, and by 0.2 with 60% more starts, which moved a mean of six sites by 0.1. Most hardly moved, and a few by 1 eV or more. Those starts moved HSE06's vertical levels by 0.4 eV, and formation energies in both HSE06 and r²SCAN by 0.2, apart from two sites in Si₃N₄. Where we compared them, HSE06's gaps of such cells lay from about 1.5 eV under measured ones (SiO₂ and AlN) to about 1 over (Nb₂O₅), so whether a level near an edge is in a real film's gap isn't settled.", "check_against_measurements": "In HSE06, eleven vertical levels in amorphous oxides were 0.9 eV from measured absorption, photoemission and detrapping energies (root mean square), which misses our bar of 0.6, though an absorption also has the attraction that these leave out. The error in a change was 1.2 eV, against 2.1 for predicting none. HSE06's thermodynamic levels in two silicate glasses failed against redox potentials in melts: under 80% of pairs were in order, and changes were worse than predicting none. A melt compensates each charge and these cells don't, and the errors follow the defect's charge, by about 1 eV for each unit.", "definitions": "A level is the Fermi level at which two relaxed charges are equal in energy, whatever barrier lies between them. A vertical level keeps the atoms of its first charge, and has no attraction between electron and hole. Each method's edges are its own highest filled and lowest empty levels of the same cell with nothing added. They can be tail states, and they and the film's own traps can lie on the miscoordinated atoms that a fast quench leaves. U is the level at which a charge gains an electron less that at which it loses one. It is given only at sites where every carrier is on or beside the defect, and the spin on the In changes in both steps with no bond between anions made or broken, so its mean needn't be the difference of the mean levels. A carrier counts as spread if under about half of it lies in a sphere of 15 atoms' volume. So small a cell can't hold a shallow, hydrogen-like state. A state with no unpaired electron is spin-restricted. Each method has its own state of each charge, which is the lowest that it found, except that one with a spread carrier has to be 0.7 eV lower to count, and one with a carrier trapped elsewhere 0.5 eV. Charges that weren't tried can be lower, as the film itself can trap further carriers. A bond is any contact within 0.45 Å of the covalent radii's sum that no third atom bridges at over 80°. Formation energies have the Fermi level at the method's own valence edge, and exchange atoms with tetragonal In and double hcp La. They leave out what the glass itself gained, where undoing the defect shows a gain. If the In held all the change, its formal valence would be the charge plus 3. An atom's spin or share is that in its Voronoi cell.", "charges_tried": ["+1", "0", "−1", "−2"], "site": "6 of 6", "place_angstrom": [7.39, 9.09, 0.15], "bonds_of_the_La_that_was_there_in_r2scan": "O at 2.23, O at 2.37, O at 2.47, O at 2.48, O at 2.48, O at 2.55 Å", "the_host_cells_atoms_by_number_of_bonds_in_r2scan": {"La": {"5": 3, "6": 23, "7": 14, "8": 2}, "O": {"3": 3, "4": 44, "5": 16}}, "structure_before_relaxing_made_from_the_r2scan_host": {"lattice_angstrom": [[11.763, 0.133, 0.508], [0.148, 12.619, -0.641], [0.507, -0.644, 12.442]], "positions_angstrom": {"La1": [4.9, 6.65, 0.11], "La2": [3.25, 6.05, 3.95], "La3": [11.26, 0.66, 9.32], "La4": [10.27, 8.8, 2.62], "La5": [2.39, 3.33, 6.77], "La6": [8.41, 4.09, 10.87], "La7": [2.24, -0.14, 11.68], "La8": [8.56, 5.63, 2.0], "La9": [11.44, 1.19, 5.77], "La10": [11.15, 10.33, 11.17], "La11": [10.57, 4.49, 8.13], "La12": [5.77, 4.69, 7.75], "La13": [5.37, 11.52, 13.13], "La14": [9.02, 0.75, 11.76], "La15": [5.88, 3.0, 1.33], "La16": [10.83, 2.67, 1.48], "La17": [8.22, 11.24, 5.18], "La18": [4.63, 0.29, 8.05], "La19": [3.09, 0.0, 4.68], "La20": [10.42, 10.08, 7.62], "La21": [5.29, 2.91, 4.64], "La22": [7.67, 7.21, 9.2], "La23": [2.41, 2.78, 2.23], "La24": [2.46, 9.59, 0.31], "La25": [1.73, 9.49, 4.25], "La26": [8.2, 12.56, 1.99], "La27": [4.46, 2.84, 10.71], "La28": [0.79, 7.15, 7.1], "La29": [11.17, 6.83, 11.3], "La30": [8.42, 7.64, 5.76], "La31": [1.03, 3.37, 10.28], "La32": [7.15, 10.84, 9.11], "La33": [8.69, 2.94, 4.54], "La34": [11.38, 5.59, 4.7], "La35": [5.13, 8.79, 6.54], "La36": [3.19, 6.36, 9.71], "La37": [1.31, 6.09, 0.81], "La38": [11.7, 11.97, 2.15], "La39": [7.97, 1.79, 7.76], "La40": [2.54, 10.24, 7.99], "La41": [5.28, 9.07, 2.79], "O42": [1.47, 4.91, 2.9], "O43": [10.33, 1.34, 3.71], "O44": [7.55, 0.8, 4.77], "O45": [3.27, 7.17, 1.8], "O46": [4.41, 1.22, 3.04], "O47": [1.11, 7.24, 4.57], "O48": [9.79, 9.48, 5.41], "O49": [9.73, 9.42, 0.28], "O50": [0.74, 4.85, 6.16], "O51": [6.69, 0.79, 0.65], "O52": [1.86, 7.25, 11.5], "O53": [3.02, 7.94, 7.86], "O54": [6.02, 2.31, 9.01], "O55": [9.95, 2.95, 6.5], "O56": [3.56, 10.74, 2.41], "O57": [0.97, 1.09, 1.41], "O58": [6.95, 3.37, 6.25], "O59": [11.13, 8.57, 9.47], "O60": [6.77, 7.31, 1.73], "O61": [8.06, 9.31, 7.71], "O62": [3.36, 11.28, 6.01], "O63": [6.32, 3.8, 12.03], "O64": [1.75, 2.03, 4.67], "O65": [10.68, 6.77, 1.2], "O66": [4.11, 1.57, 6.24], "O67": [8.5, 3.43, 0.53], "O68": [10.13, 4.22, 3.13], "O69": [8.18, 4.81, 8.68], "O70": [12.67, 11.51, 9.62], "O71": [6.72, 9.39, 4.86], "O72": [3.74, 2.07, 0.28], "O73": [3.93, 10.87, 11.56], "O74": [0.88, 9.51, 6.49], "O75": [3.46, 4.86, 11.63], "O76": [0.66, 9.4, 2.09], "O77": [10.22, 12.44, 6.68], "O78": [3.91, 8.33, 4.59], "O79": [7.13, 3.88, 3.13], "O80": [4.99, 10.53, 8.24], "O81": [4.28, 4.15, 2.76], "O82": [9.38, 6.87, 3.82], "O83": [7.45, 9.13, 10.51], "O84": [1.0, 11.84, 3.81], "O85": [10.2, 6.61, 6.96], "O86": [9.74, 0.25, 0.97], "O87": [6.65, 10.83, 1.75], "O88": [8.63, 6.46, 11.32], "O89": [9.62, 11.54, 9.63], "O90": [4.85, 8.98, 0.29], "O91": [0.86, 3.81, 0.19], "O92": [3.5, 4.12, 8.79], "O93": [6.42, 6.92, 7.04], "O94": [0.72, 11.12, -0.45], "O95": [9.54, 11.03, 2.99], "O96": [9.22, 2.01, 9.71], "O97": [11.63, 1.48, 11.48], "O98": [3.16, 1.04, 9.76], "O99": [0.98, 5.73, 9.03], "O100": [10.74, 4.51, 10.67], "O101": [6.94, -0.33, 7.74], "O102": [5.66, 6.17, 9.94], "O103": [4.16, 4.63, 5.79], "O104": [12.28, 2.61, 8.56], "In105": [7.39, 9.09, 0.15]}}, "gap_in_hse06_ev": 4.62, "gap_in_r2scan_ev": 3.64, "levels": [{"charges": "+1/0", "above_valence_edge_in_hse06_ev": 1.02, "below_conduction_edge_in_hse06_ev": 3.61, "above_valence_edge_in_r2scan_ev": 0.38, "notes_on_hse06": ["Here the spin changes on the atoms beside the In, and hardly on the In itself."]}, {"charges": "0/−1", "above_valence_edge_in_hse06_ev": 3.39, "below_conduction_edge_in_hse06_ev": 1.24, "above_valence_edge_in_r2scan_ev": 2.78}, {"charges": "−1/−2", "above_valence_edge_in_hse06_ev": 2.8, "below_conduction_edge_in_hse06_ev": 1.82, "above_valence_edge_in_r2scan_ev": 2.08}, {"charges": "0/−2", "above_valence_edge_in_hse06_ev": 3.1, "below_conduction_edge_in_hse06_ev": 1.53, "above_valence_edge_in_r2scan_ev": 2.43}], "vertical_levels": [{"from_charge": "+1", "to_charge": "0", "above_valence_edge_in_hse06_ev": 2.67, "below_conduction_edge_in_hse06_ev": 1.96}, {"from_charge": "0", "to_charge": "+1", "above_valence_edge_in_hse06_ev": -0.28, "below_conduction_edge_in_hse06_ev": 4.91, "notes_on_hse06": ["Here it lies within the valence band."]}, {"from_charge": "−1", "to_charge": "0", "above_valence_edge_in_hse06_ev": 1.88, "below_conduction_edge_in_hse06_ev": 2.75}, {"from_charge": "−1", "to_charge": "−2", "above_valence_edge_in_hse06_ev": 4.18, "below_conduction_edge_in_hse06_ev": 0.44}, {"from_charge": "−2", "to_charge": "−1", "above_valence_edge_in_hse06_ev": 1.41, "below_conduction_edge_in_hse06_ev": 3.21}], "u_by_charge_in_hse06_ev": {"−1": -0.59}, "gained_by_the_glass_itself_in_hse06_ev": 0.02, "states_in_hse06": [{"charge": "+1", "unpaired_electrons": 1, "carriers": "on or beside the defect", "lowest_of_the_charges_tried_at_fermi_levels": "below 1.02 eV", "formation_energy_in_r2scan_ev": 4.01, "correction_included_in_hse06_ev": -0.03, "bonds_of_the_added_In": "O at 2.07, O at 2.10, O at 2.15, O at 2.22, O at 2.31 Å", "atoms_with_most_spin": [{"atom": "O90", "spin": 0.7, "from_the_added_atom_angstrom": 3.0, "bonds": "La at 2.37, La at 2.41, La at 2.56 Å"}, {"atom": "O45", "spin": 0.29, "from_the_added_atom_angstrom": 4.6, "bonds": "La at 2.46, La at 2.58, La at 2.64, La at 2.72, La at 2.96 Å"}], "other_minima": [{"uncorrected_energy_over_this_in_hse06_ev": 0.36, "unpaired_electrons": 1}, {"uncorrected_energy_over_this_in_hse06_ev": 0.75, "unpaired_electrons": 1, "carriers": "some trapped elsewhere in the film"}], "unpaired_electrons_tried_in_either_method": [1], "starts": {"HSE06": 4, "r²SCAN": 12}, "largest_force_ev_per_angstrom": 0.04, "relaxed_positions_of_atoms_that_moved_over_0.15_angstrom": {"La1": [5.03, 6.57, -0.06], "La24": [2.25, 9.63, 0.32], "La26": [8.12, 12.33, 1.87], "O43": [10.43, 1.36, 3.82], "O44": [7.5, 0.71, 4.57], "O45": [3.48, 7.31, 1.69], "O48": [9.74, 9.52, 5.55], "O49": [9.54, 9.39, 0.28], "O60": [6.85, 7.49, 1.54], "O61": [8.09, 9.22, 7.89], "O83": [7.35, 9.08, 10.75], "O87": [6.66, 10.59, 1.37], "O90": [4.54, 8.87, 0.27], "O94": [0.58, 11.14, -0.4], "In105": [7.49, 8.96, 0.11]}}, {"charge": "0", "unpaired_electrons": 0, "lowest_of_the_charges_tried_at_fermi_levels": "above 1.02 eV and below 3.10 eV", "formation_energy_in_r2scan_ev": 4.4, "bonds_of_the_added_In": "O at 2.09, O at 2.14, O at 2.15, O at 2.15, O at 2.16 Å", "other_minima": [{"uncorrected_energy_over_this_in_hse06_ev": 0.09, "unpaired_electrons": 0}], "unpaired_electrons_tried_in_either_method": [0], "starts": {"HSE06": 2, "r²SCAN": 13}, "largest_force_ev_per_angstrom": 0.013, "relaxed_positions_of_atoms_that_moved_over_0.15_angstrom": {"La1": [5.01, 6.68, -0.11], "La4": [10.06, 8.91, 2.64], "La7": [2.36, -0.25, 11.7], "La8": [8.91, 5.86, 1.78], "La9": [11.11, 0.95, 5.69], "La13": [5.45, 11.47, 13.42], "La17": [8.03, 11.17, 5.07], "La19": [2.89, 0.01, 4.76], "La21": [5.21, 2.79, 4.63], "La23": [2.46, 2.81, 2.05], "La26": [8.27, 12.87, 2.16], "La29": [11.35, 6.97, 11.25], "La31": [0.91, 3.5, 10.39], "La32": [7.16, 10.71, 9.19], "La33": [8.75, 3.14, 4.6], "La41": [5.53, 9.2, 2.91], "O42": [1.62, 4.9, 2.89], "O43": [10.27, 1.47, 3.52], "O44": [8.29, 0.84, 5.36], "O45": [3.38, 7.19, 1.65], "O46": [4.08, 1.23, 3.06], "O49": [9.62, 9.39, 0.17], "O60": [7.72, 7.99, 2.05], "O61": [8.09, 9.16, 7.86], "O64": [1.46, 1.84, 5.04], "O71": [6.72, 9.2, 5.02], "O73": [4.0, 10.81, 11.82], "O77": [10.4, 12.38, 6.89], "O79": [7.08, 2.47, 3.2], "O81": [4.53, 4.17, 2.74], "O82": [9.57, 6.86, 3.89], "O83": [7.71, 9.13, 10.69], "O87": [6.54, 11.36, 2.78], "O88": [8.11, 6.26, 11.67], "O90": [5.45, 9.03, 0.54], "O97": [11.55, 1.62, 11.54], "O98": [3.31, 0.88, 9.8], "O100": [10.66, 4.72, 10.78], "O102": [5.53, 6.44, 10.0], "O104": [12.3, 2.75, 8.79], "In105": [7.54, 8.88, 0.1]}}, {"charge": "−1", "unpaired_electrons": 1, "carriers": "on or beside the defect", "formation_energy_in_r2scan_ev": 7.17, "correction_included_in_hse06_ev": 0.1, "bonds_of_the_added_In": "O at 2.08, O at 2.16, O at 2.19, O at 2.19 Å", "atoms_with_most_spin": [{"atom": "In105", "spin": 0.39}, {"atom": "O90", "spin": 0.15, "from_the_added_atom_angstrom": 2.2, "bonds": "In at 2.16, La at 2.34, La at 2.37 Å"}, {"atom": "O49", "spin": 0.14, "from_the_added_atom_angstrom": 2.2, "bonds": "In at 2.19, La at 2.34, La at 2.47, La at 2.52 Å"}], "other_minima": [{"uncorrected_energy_over_this_in_hse06_ev": 0.26, "unpaired_electrons": 1, "carriers": "some trapped elsewhere in the film"}], "unpaired_electrons_tried_in_either_method": [1], "starts": {"HSE06": 2, "r²SCAN": 21}, "largest_force_ev_per_angstrom": 0.03, "relaxed_positions_of_atoms_that_moved_over_0.15_angstrom": {"La1": [5.07, 6.54, 0.1], "La3": [11.3, 0.78, 9.43], "La8": [8.86, 5.76, 1.75], "La9": [11.03, 0.93, 5.69], "La13": [5.31, 11.78, 13.35], "La14": [8.85, 0.69, 11.78], "La15": [5.99, 3.29, 1.32], "La17": [8.0, 11.15, 5.0], "La19": [2.79, 0.01, 4.79], "La21": [5.14, 2.77, 4.67], "La22": [7.61, 7.19, 9.35], "La23": [2.41, 2.86, 2.05], "La26": [8.21, 12.86, 2.12], "La27": [4.49, 2.74, 10.61], "La29": [11.3, 6.92, 11.26], "La31": [1.05, 3.49, 10.4], "La32": [7.13, 10.69, 9.15], "La33": [8.7, 3.12, 4.62], "La35": [5.07, 8.63, 6.58], "La39": [7.99, 1.64, 7.71], "La41": [5.35, 9.37, 2.89], "O43": [10.21, 1.44, 3.47], "O44": [8.31, 0.82, 5.38], "O46": [3.91, 1.26, 3.17], "O48": [9.63, 9.54, 5.45], "O54": [5.96, 2.19, 8.81], "O60": [6.6, 5.62, 1.64], "O61": [8.06, 9.13, 7.86], "O63": [6.33, 3.62, 11.67], "O64": [1.36, 1.81, 5.15], "O65": [10.84, 6.93, 1.15], "O71": [6.68, 9.16, 4.92], "O73": [3.98, 10.85, 11.8], "O77": [10.41, 12.4, 6.92], "O79": [7.03, 2.43, 3.24], "O80": [4.97, 10.37, 8.25], "O83": [7.66, 9.17, 10.71], "O84": [0.82, 11.72, 3.75], "O85": [10.25, 6.54, 6.83], "O87": [6.43, 11.48, 2.83], "O88": [8.53, 6.4, 11.56], "O90": [5.52, 8.81, 0.62], "O91": [0.83, 3.91, 0.32], "O97": [11.83, 1.54, 11.55], "O98": [3.32, 0.78, 9.79], "O100": [10.78, 4.63, 10.8], "O101": [6.97, -0.5, 7.75], "O102": [5.61, 6.33, 10.02], "O104": [12.3, 2.77, 8.8], "In105": [7.61, 8.95, 0.11]}}, {"charge": "−2", "unpaired_electrons": 0, "carriers": "on or beside the defect", "lowest_of_the_charges_tried_at_fermi_levels": "above 3.10 eV", "formation_energy_in_r2scan_ev": 9.25, "correction_included_in_hse06_ev": 0.32, "bonds_of_the_added_In": "O at 2.12, O at 2.26, O at 2.28 Å", "unpaired_electrons_tried_in_either_method": [0, 2], "starts": {"HSE06": 1, "r²SCAN": 31}, "largest_force_ev_per_angstrom": 0.013, "relaxed_positions_of_atoms_that_moved_over_0.15_angstrom": {"La3": [11.3, 0.8, 9.41], "La4": [10.21, 8.91, 2.51], "La8": [8.82, 5.79, 1.77], "La9": [11.03, 0.92, 5.67], "La13": [5.32, 11.81, 13.34], "La15": [5.98, 3.33, 1.32], "La17": [7.98, 11.15, 4.98], "La19": [2.8, -0.02, 4.8], "La21": [5.16, 2.74, 4.68], "La22": [7.64, 7.19, 9.37], "La23": [2.41, 2.85, 2.08], "La26": [8.21, 12.86, 2.1], "La29": [11.29, 6.92, 11.25], "La31": [1.07, 3.49, 10.39], "La32": [7.13, 10.66, 9.2], "La33": [8.7, 3.12, 4.62], "La35": [5.07, 8.65, 6.53], "La39": [7.99, 1.63, 7.71], "La41": [5.32, 9.37, 2.79], "O43": [10.2, 1.45, 3.47], "O44": [8.28, 0.82, 5.37], "O45": [3.32, 6.97, 1.8], "O46": [3.9, 1.24, 3.18], "O48": [9.61, 9.57, 5.48], "O49": [9.9, 9.43, 0.14], "O54": [5.96, 2.17, 8.81], "O56": [3.42, 10.71, 2.46], "O60": [6.55, 5.67, 1.62], "O61": [8.08, 9.12, 7.9], "O63": [6.35, 3.63, 11.65], "O64": [1.36, 1.79, 5.16], "O65": [10.82, 6.9, 1.15], "O66": [4.01, 1.47, 6.28], "O71": [6.68, 9.17, 4.9], "O73": [3.97, 10.96, 11.78], "O77": [10.39, 12.42, 6.91], "O79": [7.03, 2.44, 3.23], "O80": [4.97, 10.36, 8.27], "O81": [4.33, 4.05, 2.9], "O83": [7.64, 9.13, 10.78], "O84": [0.81, 11.71, 3.74], "O85": [10.24, 6.53, 6.83], "O87": [6.4, 11.49, 2.79], "O88": [8.68, 6.41, 11.47], "O90": [4.79, 8.93, 0.52], "O97": [11.79, 1.54, 11.55], "O98": [3.31, 0.82, 9.79], "O101": [6.97, -0.51, 7.75], "O104": [12.31, 2.77, 8.79], "In105": [7.7, 8.95, 0.21]}}]}